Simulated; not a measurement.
{"formula": "KBa2USe5", "space_group": "Immm", "property": "refractive index and optical absorption", "method": {"name": "r²SCAN+rVV10 by independent particles, moved to HSE06's gap, without excitons, local fields, phonons or spin–orbit coupling", "program": "dft", "known_error": "We have no test on magnets, and in our tests on 54 other crystals with direct gaps over 1.2 eV, it missed the refractive index measured below the gap by 3% on average."}, "notes": ["In a magnet one shift for all transitions is crude, and those within an ion's own shell, which colour many such crystals, are missing. With uranium, spin–orbit coupling could lower the edge by anything from almost nothing to about 1.2 eV, and no value from this spectrum is corrected for that. If p, d or f levels of uranium form a band edge, spin–orbit coupling mixes them, which can brighten a weak or forbidden transition, though not one that parity forbids, and can shrink the spread between polarisations. r²SCAN+rVV10 misplaces the f levels of uranium, so the transitions from or to them are unreliable.", "Spin–orbit coupling, which is left out, splits a partly filled f shell, and may change the gap and this spectrum markedly.", "The onsets share the error of HSE06's gap. We have no test on such magnets, and in our tests on four magnetic dioxides of actinides HSE06 missed the measured gap by 0.3 eV on average.", "The remaining notes are on the crystal's structure and ground state.", "A partly filled 5f shell has several states in r²SCAN, and a calculation can end in one that is up to 0.1 eV per atom above the lowest, with another gap and another ranking of the magnetic orders.", "The ground state's moments on uranium are the spins alone, without the orbital moments that spin–orbit coupling brings. The real moments on uranium, and their order, may be quite different, or they may vanish.", "r²SCAN puts the filled 5f levels of uranium too high and the empty ones too low, so the real gap may be much wider than r²SCAN's.", "With spin–orbit coupling a gap in r²SCAN+rVV10 is usually too narrow, so it needn't be nearer the real one than the gap without.", "r²SCAN+rVV10 can choose the wrong magnetic order, or give one to a crystal that really has none."], "values": {"refractive_index_at_long_wavelengths": 2.38, "electronic_permittivity": 5.67, "refractive_index_at_589_nm": 2.87, "refractive_index_at_589_nm_by_polarisation": {"along a": 2.86, "along b": 2.86, "along c": 2.87}, "birefringence_at_long_wavelengths": 0.112, "birefringence_at_589_nm": 0.011, "abbe_number": null, "onset_of_direct_absorption_at_1_per_μm_eV": 1.71, "onset_above_band_gap_eV": 0.13, "onset_of_direct_absorption_at_10_per_μm_eV": 2.25, "direct_absorption_at_589_nm_per_μm": 2.5, "efficiency_of_an_ideal_solar_cell_0.5_μm_thick_by_direct_absorption_percent": 24.7}, "structure": {"cell": {"a": 5.326, "b": 7.774, "c": 15.433}, "sites": [["K", "2a", 0, 0, 0], ["Ba", "4j", 0.5, 0, 0.2903], ["U", "2c", 0.5, 0.5, 0], ["Se", "2d", 0.5, 0, 0.5], ["Se", "8l", 0, 0.2394, 0.3697]], "relaxed_in": "r²SCAN+rVV10", "starting_structure": "a calculated one from the Alexandria database"}, "ground_state": {"method": "r²SCAN+rVV10", "program": "dft", "energy_above_hull_meV_per_atom": 61, "magnetic_order": "antiferromagnetic"}, "notes_on_the_results": {"notes": ["Every transition is moved up by 0.64 eV, which makes the least direct gap 1.58 eV, as in HSE06. That is also its band gap.", "The transition across r²SCAN+rVV10's least direct gap is forbidden or nearly so: its Kane energy 2|p|²/m is under 0.01 eV. The first transition at that point whose mean Kane energy is 1 eV or more lies 2.83 eV higher.", "Some polarisation reaches 1 per μm at 1.67 eV, and at 1.86 eV all of them do, a spread of 0.19 eV. By axis, it is first reached at 1.86 eV along a, 1.67 eV along b and 1.85 eV along c.", "Up to 9 eV, the mean ε₂, smoothed by 0.1 eV, has peaks of 3.5 at 2.7 eV, 6.7 at 5.2 eV and 5.7 at 7.5 eV.", "Light of 589 nm lies above the direct gap, so the index there is the real part of a complex one, which we haven't tested and which can change fast with the wavelength. The mean index doesn't rise from 656 nm to 486, where it is 2.71 and 2.52, so it has no Abbe number.", "Sunlight (AM1.5G) offers 26.3 mA/cm² above the band gap of 1.58 eV, of which a film 500 nm thick on a mirror, with no reflection at its front, absorbs 21.1. With only the radiative loss of a perfect absorber with that gap, a film's efficiency would be 24.7%."]}, "run_times": {"this_property": ["HSE06 single point with band energies, 2 runs (18 atoms, 18 k-points, bands at 6 k-points, spin-polarised): 11 to 16 min each on 32 vCPUs (Intel Xeon).", "PBEsol+U single point, 2 runs (18 atoms, 5 k-points, spin-polarised): 35 to 47 s each on 4 vCPUs (Intel Xeon).", "PBEsol+U search for the lowest filling of the orbitals (18 atoms, 5 k-points, spin-polarised, light settings): 33 s on 4 vCPUs (Intel Xeon).", "r²SCAN+rVV10 single point with independent-particle optics, 2 runs (18 atoms, 64 k-points, spin-polarised): 1.9 min (1 k-point for the optics, 75 empty bands) and 2.2 h (153 empty bands, k·p interpolation between the k-points) on 16 vCPUs (Intel Xeon).", "Together these used 51 vCPU-hours."]}}